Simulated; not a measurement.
{"formula": "MgZnSe2", "space_group": "P-4m2", "property": "a dopant's or impurity's charge states, levels and formation energy", "of": {"defect": "W on Zn's site"}, "series": ["Guests on Zn's site in MgZnSe2 (P-4m2)", "W on Zn's site in different crystals"], "results": {"r²SCAN+rVV10": {"method": {"name": "r²SCAN+rVV10 supercell at one k-point, searched from several starting structures in PBEsol, corrected for its size, and set against HSE06's band edges, with the energies of the states that are stable or nearly so from a larger supercell of 96 atoms", "program": "VASP 6.6.1 for the supercells and the alignment of the band edges, and our DFT code for the host's permittivities, gap in HSE06 and competing phases, with our own scripts for the search, the relaxations and the size correction", "known_error": "As it's run here, against 33 measured levels of 4d and 5d metals on a site (21 in Si or Ge), this method was 0.18 eV off on average, or 14% of the gap (35% at worst), and mostly too high, where guessing mid-gap is 26% off. Any that it didn't find in the gap (5) count as at its edge. That passed our mark. The tests of the method as it's run here weren't blind: the calculation, and our rules for which values count, were refined after results on those cases had been seen, though nothing was fitted to them. Formation energies were checked only for 8 interstitial 3d metals in Si, and were 0.43 eV (16%) from measured ones on average, and mostly too low.", "formation_energies": "They are VASP's, all lowered by 0.05 eV, which is our DFT code's difference from it on single points at a charge of +1, each with its own elements. That is because VASP's PAW files here are lighter."}, "values": {"host_band_gap_in_HSE06_eV": 2.94, "stable_charges": [2, 1, 0, -1], "transition_levels": [{"charges": "+2/+1", "above_valence_band_eV": 1.42, "below_conduction_band_eV": 1.52}, {"charges": "+1/0", "above_valence_band_eV": 2.14, "below_conduction_band_eV": 0.81}, {"charges": "0/-1", "above_valence_band_eV": 2.7, "below_conduction_band_eV": 0.24}], "formation_energy_with_fermi_level_at_valence_band_top_eV": {"+4": 1.16, "+3": 0.68, "+2": 0.59, "+1": 2.01, "0": 4.15, "-1": 6.85, "-2": 10.1}, "formation_energy_with_fermi_level_in_mid_gap_eV": 3.48, "growth_for_these_energies": {"favours_the_defect": "most", "chemical_potentials_from_elements_at_0_K_eV": {"W": 0.0, "Zn": -0.74}, "in_equilibrium_with": ["the phases into which the crystal would decompose, in its place", "elemental W", "solid WSe₂ from the Materials Project", "solid ZnSe from the Materials Project"]}, "unpaired_electrons": {"+2": 2, "+1": null, "0": 4, "-1": 5}, "capture_of_a_carrier": {"charge_before": 2, "captures": "electron", "zero_phonon_line_eV": 1.52, "relaxation_energy_eV": 0.43, "mean_phonon_energy_meV": 27, "huang_rhys_factor": 15.9, "classical_barrier_to_nonradiative_capture_eV": 0.69, "emission_peak_if_radiative_eV": 1.09, "emission_width_at_300_K_eV": 0.37}}, "bader_charges": {"method": "Bader's partition of r²SCAN+rVV10's density in our DFT code, on VASP's structures and spins, in units of e. They are usually much smaller than formal charges.", "by_the_cell's_charge": {"+2": {"guest": 1.38, "atom_that_it_replaces": 0.85, "nearest_neighbours": [{"element": "Se", "count": 4, "mean_charge": -1.07, "in_the_perfect_crystal": -1.25}]}, "+1": {"guest": 1.19, "atom_that_it_replaces": 0.85, "nearest_neighbours": [{"element": "Se", "count": 4, "mean_charge": -1.18, "in_the_perfect_crystal": -1.25}]}, "0": {"guest": 0.89, "atom_that_it_replaces": 0.85, "nearest_neighbours": [{"element": "Se", "count": 4, "mean_charge": -1.26, "in_the_perfect_crystal": -1.25}]}, "−1": {"guest": 0.48, "atom_that_it_replaces": 0.85, "nearest_neighbours": [{"element": "Se", "count": 4, "mean_charge": -1.32, "in_the_perfect_crystal": -1.25}]}}}, "second_code": {"method": "Our DFT code repeated the stable states in r²SCAN+rVV10 as single points on VASP's structures and spins, with its own PAW files and its own energies of the elements. It then searched each for a lower electronic state, with the spin free and the atoms held. The structures, the band edges, any change in a larger supercell and any hydrogen-like estimate are taken from the first calculation, so those aren't checked.", "levels_above_valence_band": {"(+2/+1)": {"VASP_eV": 1.42, "dft_eV": 1.43, "difference_as_percent_of_the_gap": 0.2}, "(+1/0)": {"VASP_eV": 2.14, "dft_eV": 2.15, "difference_as_percent_of_the_gap": 0.3}, "(0/−1)": {"VASP_eV": 2.7, "dft_eV": 2.71, "difference_as_percent_of_the_gap": 0.3}}, "formation_energy_from_the_elements_in_mid_gap": {"VASP_eV": 4.27, "dft_eV": 4.22, "difference_as_percent": -1.2}, "search_by_charge": {"+2": "It found no state more than 0.05 eV lower.", "+1": "It found no state more than 0.05 eV lower.", "0": "It found no state more than 0.05 eV lower.", "−1": "It found no state more than 0.05 eV lower."}}}, "HSE06": {"method": {"name": "HSE06 supercell at one k-point, with the atoms relaxed from where r²SCAN+rVV10 left them after a search in PBEsol, and corrected for its size, with r²SCAN+rVV10's changes of energy in a larger supercell of 96 atoms", "program": "Our DFT code, after the semilocal runs in VASP 6.6.1, with our own scripts for the search, the relaxations and the size correction", "known_error": "As it's run here, against 33 measured levels of 4d and 5d metals on a site (21 in Si or Ge), this method was 0.12 eV off on average, or 10% of the gap (32% at worst), and mostly too high, where guessing mid-gap is 26% off. Any that it didn't find in the gap (6) count as at its edge. That passed our mark. The tests of the method as it's run here weren't blind: the calculation, and our rules for which values count, were refined after results on those cases had been seen, though nothing was fitted to them."}, "values": {"host_band_gap_eV": 2.94, "stable_charges": [2, 1, 0, -1], "transition_levels": [{"charges": "+2/+1", "above_valence_band_eV": 1.32, "below_conduction_band_eV": 1.62}, {"charges": "+1/0", "above_valence_band_eV": 2.07, "below_conduction_band_eV": 0.87}, {"charges": "0/-1", "above_valence_band_eV": 2.79, "below_conduction_band_eV": 0.15}], "capture_of_a_carrier": {"charge_before": 2, "captures": "electron", "zero_phonon_line_eV": 1.62, "relaxation_energy_eV": 0.43, "mean_phonon_energy_meV": 27, "huang_rhys_factor": 15.7, "classical_barrier_to_nonradiative_capture_eV": 0.82, "emission_peak_if_radiative_eV": 1.19, "emission_width_at_300_K_eV": 0.37}}}, "DD-RSH-CAM": {"method": {"name": "DD-RSH-CAM supercell at one k-point, with the atoms relaxed from where r²SCAN+rVV10 left them after a search in PBEsol, and also from where the other hybrid did, and corrected for its size, with r²SCAN+rVV10's changes of energy in a larger supercell of 96 atoms", "program": "Our DFT code, after the semilocal runs in VASP 6.6.1, with our own scripts for the search, the relaxations and the size correction", "known_error": "As it's run here, against 31 measured levels of 4d and 5d metals on a site (21 in Si or Ge), this method was 0.17 eV off on average, or 13% of the gap (32% at worst), and mostly too high, where guessing mid-gap is 25% off. Any that it didn't find in the gap (6) count as at its edge. That passed our mark. It gave no value for 2 more. The tests of the method as it's run here weren't blind: the calculation, and our rules for which values count, were refined after results on those cases had been seen, though nothing was fitted to them."}, "values": {"host_band_gap_eV": 3.75, "stable_charges": [2, 1, 0, -1], "transition_levels": [{"charges": "+2/+1", "above_valence_band_eV": 1.6, "below_conduction_band_eV": 2.15}, {"charges": "+1/0", "above_valence_band_eV": 2.43, "below_conduction_band_eV": 1.32}, {"charges": "0/-1", "above_valence_band_eV": 3.25, "below_conduction_band_eV": 0.5}], "capture_of_a_carrier": {"charge_before": 2, "captures": "electron", "zero_phonon_line_eV": 2.15, "relaxation_energy_eV": 0.51, "mean_phonon_energy_meV": 28, "huang_rhys_factor": 18.4, "classical_barrier_to_nonradiative_capture_eV": 1.33, "emission_peak_if_radiative_eV": 1.64, "emission_width_at_300_K_eV": 0.4}}}}, "agreement": "The functionals r²SCAN+rVV10, HSE06 and DD-RSH-CAM agree that this defect can turn positive (a donor level) or negative (an acceptor level), and that it is stable at a charge of +2, +1, 0 and −1. A level counts here however deep it is, and needn't dope the crystal. Of the levels that can be compared, (+1/0) differs most: r²SCAN+rVV10, HSE06 and DD-RSH-CAM put it 73%, 70% and 65% of the way up their gaps, and differ by 8% of the gap. These results aren't independent: the hybrids start from r²SCAN+rVV10's structures and spins, or from each other's, and try no other charge, and r²SCAN+rVV10 takes HSE06's band edges.", "formation_energy_from_the_elements_in_mid_gap": {"about": "The guest comes from its element at 0 K, and any atom that it replaces returns to its own, so no compound limits their chemical potentials. The Fermi level is in the middle of HSE06's gap, and each method has its own lowest charge there. The elements have r²SCAN's structures and magnetic orders in each method, but for weak moments and moves worth under 0.05 eV, and any change that r²SCAN found in a larger supercell is added in each. Unless it's noted otherwise, the r²SCAN and rev-vdW-DF2 values are VASP's, shifted by our DFT code's difference from it on single points in r²SCAN. The HSE06 value comes from the same code and supercells as its levels, with no dispersion forces. The rev-vdW-DF2 value comes from single points in VASP on r²SCAN's structures and spins, at each charge within 0.5 eV of the lowest in r²SCAN. HSE06's and rev-vdW-DF2's formation energies haven't been checked against measurements. The charge in mid-gap is +1 in r²SCAN+rVV10, +1 in HSE06, +2 in rev-vdW-DF2. HSE06's value rests on elemental W, and a hybrid is poorly suited to a metal with partly filled d bands.", "r²SCAN+rVV10": {"program": "VASP, shifted towards our DFT code", "charge": 1, "energy_eV": 4.22}, "HSE06": {"program": "our DFT code", "charge": 1, "energy_eV": 4.19, "by_charge_with_fermi_level_at_valence_band_top_eV": {"+2": 1.4, "+1": 2.71, "0": 4.79, "−1": 7.58}}, "rev-vdW-DF2": {"program": "VASP, shifted towards our DFT code", "charge": 2, "energy_eV": 4.33}, "agreement": {"on_the_sign": "they agree", "spread_eV": 0.14, "spread_as_percent_of_the_mean_size": 3}}, "explaining_quantities": {"about": "These are for the first supercell, and the charges that came out stable, except those whose energy is only an estimate. Each functional relaxes from the last one's structure, and stops once it's predicted to gain under 8 meV more (16 in r²SCAN, after its first step), so distances may be a few hundredths of an Å off its own minimum, or still the last one's. One k-point can split bonds that should be equal, by as much as 6% for a soft centre in a narrow gap, and so a splitting of that size doesn't show a real distortion. A guest's move off its site may be false too. Orbitals are Kohn–Sham ones at the supercell's one k-point, which misses the band edges, and count from that functional's own valence-band top with no correction for the cell's charge, so they aren't transition levels. The nearest atoms needn't all be bonded.", "host_band_edges_on_r²SCAN+rVV10's_structure_with_the_mean_potentials_aligned": {"r²SCAN+rVV10": {"valence_band_top_eV": 0.0, "conduction_band_bottom_eV": 2.42}, "HSE06": {"valence_band_top_eV": -0.35, "conduction_band_bottom_eV": 2.6}}, "host_static_permittivity_in_r²SCAN_principal_values": [7.8, 8.1, 8.1], "r²SCAN+rVV10": {"moments_and_shares": "within VASP's atomic spheres", "nearest_atoms_of_the_replaced_atom_Å": {"Se": [2.47, 2.47, 2.47, 2.47]}, "by_charge": {"+2": {"no_atom_moved_in_this_functional": true, "nearest_atoms_Å": {"Se": [2.42, 2.42, 2.43, 2.43]}, "guest_off_its_site_Å": 0.01, "largest_move_of_a_host_atom_Å": 0.17, "the_cell's_moment_μB": 2, "moment_on_the_guest_μB": 1.59, "highest_filled_orbital": {"eV": 0.38, "percent_on_the_guest": 65}, "lowest_empty_orbital": {"eV": 1.81, "percent_on_the_guest": 76}}, "+1": {"is_settled": false, "nearest_atoms_Å": {"Se": [2.51, 2.51, 2.52, 2.52]}, "guest_off_its_site_Å": 0.09, "largest_move_of_a_host_atom_Å": 0.21, "the_cell's_moment_μB": 3, "moment_on_the_guest_μB": 2.35, "highest_filled_orbital": {"eV": 1.45, "percent_on_the_guest": 68}, "lowest_empty_orbital": {"eV": 2.02, "percent_on_the_guest": 71}}, "0": {"nearest_atoms_Å": {"Se": [2.5, 2.53, 2.53, 2.71]}, "guest_off_its_site_Å": 0.4, "largest_move_of_a_host_atom_Å": 0.31, "the_cell's_moment_μB": 4, "moment_on_the_guest_μB": 2.92, "highest_filled_orbital": {"eV": 1.76, "percent_on_the_guest": 69}, "lowest_empty_orbital": {"eV": 2.37, "percent_on_the_guest": 71}}, "-1": {"nearest_atoms_Å": {"Se": [2.57, 2.57, 2.75, 2.76]}, "guest_off_its_site_Å": 0.62, "largest_move_of_a_host_atom_Å": 0.43, "the_cell's_moment_μB": 5, "moment_on_the_guest_μB": 3.39, "highest_filled_orbital": {"eV": 1.88, "percent_on_the_guest": 70}, "lowest_empty_orbital": {"eV": 3.34, "percent_on_the_guest": 18}}}}, "HSE06": {"moments_and_shares": "Hirshfeld's and Voronoi's, in our DFT code", "nearest_atoms_of_the_replaced_atom_Å": {"Se": [2.47, 2.47, 2.47, 2.47]}, "by_charge": {"+2": {"no_atom_moved_in_this_functional": true, "nearest_atoms_Å": {"Se": [2.43, 2.43, 2.43, 2.43]}, "guest_off_its_site_Å": 0.01, "largest_move_of_a_host_atom_Å": 0.17, "the_cell's_moment_μB": 2, "moment_on_the_guest_μB": 1.53, "highest_filled_orbital": {"eV": 0.26, "percent_on_the_guest": 42}, "lowest_empty_orbital": {"eV": 2.41, "percent_on_the_guest": 49}}, "+1": {"nearest_atoms_Å": {"Se": [2.49, 2.49, 2.5, 2.5]}, "guest_off_its_site_Å": 0.1, "largest_move_of_a_host_atom_Å": 0.2, "the_cell's_moment_μB": 3, "moment_on_the_guest_μB": 2.31, "highest_filled_orbital": {"eV": 1.4, "percent_on_the_guest": 49}, "lowest_empty_orbital": {"eV": 2.7, "percent_on_the_guest": 53}}, "0": {"nearest_atoms_Å": {"Se": [2.55, 2.55, 2.55, 2.56]}, "guest_off_its_site_Å": 0.02, "largest_move_of_a_host_atom_Å": 0.21, "the_cell's_moment_μB": 4, "moment_on_the_guest_μB": 3.02, "highest_filled_orbital": {"eV": 1.86, "percent_on_the_guest": 54}, "lowest_empty_orbital": {"eV": 3.17, "percent_on_the_guest": 47}}, "-1": {"nearest_atoms_Å": {"Se": [2.53, 2.53, 2.72, 2.72]}, "guest_off_its_site_Å": 0.62, "largest_move_of_a_host_atom_Å": 0.38, "the_cell's_moment_μB": 5, "moment_on_the_guest_μB": 3.55, "highest_filled_orbital": {"eV": 2.0, "percent_on_the_guest": 51}, "lowest_empty_orbital": {"eV": 3.92, "percent_on_the_guest": 11}}}}, "DD-RSH-CAM": {"moments_and_shares": "Hirshfeld's and Voronoi's, in our DFT code", "nearest_atoms_of_the_replaced_atom_Å": {"Se": [2.48, 2.48, 2.48, 2.48]}, "by_charge": {"+2": {"nearest_atoms_Å": {"Se": [2.42, 2.42, 2.42, 2.42]}, "guest_off_its_site_Å": 0.01, "largest_move_of_a_host_atom_Å": 0.16, "the_cell's_moment_μB": 2, "moment_on_the_guest_μB": 1.57, "highest_filled_orbital": {"eV": 0.05, "percent_on_the_guest": 34}, "lowest_empty_orbital": {"eV": 3.1, "percent_on_the_guest": 47}}, "+1": {"nearest_atoms_Å": {"Se": [2.5, 2.5, 2.5, 2.51]}, "guest_off_its_site_Å": 0.12, "largest_move_of_a_host_atom_Å": 0.2, "the_cell's_moment_μB": 3, "moment_on_the_guest_μB": 2.38, "highest_filled_orbital": {"eV": 1.29, "percent_on_the_guest": 46}, "lowest_empty_orbital": {"eV": 3.41, "percent_on_the_guest": 52}}, "0": {"no_atom_moved_in_this_functional": true, "nearest_atoms_Å": {"Se": [2.56, 2.56, 2.56, 2.56]}, "guest_off_its_site_Å": 0.02, "largest_move_of_a_host_atom_Å": 0.21, "the_cell's_moment_μB": 4, "moment_on_the_guest_μB": 3.11, "highest_filled_orbital": {"eV": 1.84, "percent_on_the_guest": 52}, "lowest_empty_orbital": {"eV": 3.91, "percent_on_the_guest": 46}}, "-1": {"nearest_atoms_Å": {"Se": [2.55, 2.55, 2.74, 2.74]}, "guest_off_its_site_Å": 0.61, "largest_move_of_a_host_atom_Å": 0.4, "the_cell's_moment_μB": 5, "moment_on_the_guest_μB": 3.68, "highest_filled_orbital": {"eV": 2.17, "percent_on_the_guest": 45}, "lowest_empty_orbital": {"eV": 4.77, "percent_on_the_guest": 9}}}}}, "structure": {"host": {"relaxed_in": "r²SCAN+rVV10", "relaxed_by": "our DFT code", "cell": {"a": 4.081, "c": 5.816}, "sites": [["Mg", "1a", 0, 0, 0], ["Zn", "1c", 0.5, 0.5, 0.5], ["Se", "2g", 0, 0.5, 0.2628]], "starting_structure": "an ordered model of a disordered alloy, made by putting other elements into a structure from the Materials Project or the Crystallography Open Database and relaxing it with the learned potential PET-OMat"}, "defect_in_r²SCAN+rVV10": {"supercell_vectors_Å": [[-4.081, -8.161, -5.816], [4.081, -8.161, 5.816], [-8.161, 4.081, 5.816]], "the_16_nearest_atoms_from_the_guest_by_charge_Å": {"+2": [["Se", 2.03, 0.01, -1.33], ["Se", -0.01, -2.04, 1.32], ["Se", -2.02, 0.0, -1.34], ["Se", 0.0, 2.03, 1.33], ["Mg", 2.1, 2.01, 2.95], ["Mg", 2.09, -2.03, 2.94], ["Mg", 2.03, -2.09, -2.95], ["Mg", -2.09, 2.01, 2.96], ["Mg", -2.1, -2.03, 2.95], ["Mg", -2.01, -2.1, -2.97], ["Mg", -2.01, 2.1, -2.97], ["Mg", 2.03, 2.11, -2.96], ["Zn", -4.19, 0.0, 0.1], ["Zn", 4.2, -0.01, 0.11], ["Zn", 0.01, 4.2, -0.1], ["Zn", 0.01, -4.2, -0.12]], "+1, not settled": [["Se", 0.03, 2.06, 1.43], ["Se", 0.0, -2.06, 1.43], ["Se", 2.21, 0.02, -1.21], ["Se", -2.19, -0.01, -1.25], ["Mg", 2.07, -2.04, -2.8], ["Mg", -2.03, 2.06, -2.84], ["Mg", -2.03, -2.07, -2.84], ["Mg", 2.08, 2.07, -2.82], ["Mg", -2.04, 2.01, 2.99], ["Mg", 2.09, -2.03, 2.98], ["Zn", 0.04, -4.16, 0.02], ["Zn", 0.0, 4.17, 0.02], ["Mg", 2.11, 2.01, 2.99], ["Mg", -2.07, -2.04, 3.0], ["Zn", -4.24, 0.0, 0.17], ["Zn", 4.29, 0.0, 0.15]], "0": [["Se", 2.22, 0.27, -1.12], ["Se", -0.18, -1.89, 1.67], ["Se", -2.32, 0.19, -1.01], ["Se", -0.13, 2.17, 1.61], ["Mg", 1.85, -1.81, -2.52], ["Mg", -2.12, -1.83, -2.55], ["Zn", -0.11, -3.94, 0.31], ["Mg", 1.97, 2.32, -2.64], ["Mg", -2.17, 2.24, -2.57], ["Mg", 1.9, -1.82, 3.2], ["Zn", 4.16, 0.26, 0.39], ["Zn", -0.14, 4.26, 0.33], ["Mg", -2.2, -1.81, 3.24], ["Mg", 1.87, 2.24, 3.18], ["Zn", -4.33, 0.22, 0.39], ["Mg", -2.14, 2.24, 3.18]], "-1": [["Se", 2.45, 0.02, -0.77], ["Se", -2.45, 0.0, -0.77], ["Se", -0.02, 1.99, 1.91], ["Se", 0.02, -1.99, 1.91], ["Mg", 1.91, -1.98, -2.18], ["Mg", -1.92, 2.0, -2.2], ["Mg", -1.97, -2.01, -2.21], ["Mg", 1.97, 2.0, -2.24], ["Zn", -0.05, 4.09, 0.66], ["Zn", 0.05, -4.09, 0.67], ["Se", -0.02, -2.04, -3.85], ["Se", 0.02, 2.04, -3.87], ["Zn", -4.32, 0.0, 0.74], ["Zn", 4.34, -0.01, 0.73], ["Mg", -1.98, -2.03, 3.47], ["Mg", 1.98, 2.01, 3.48]]}}}, "notes": {"on all the methods": ["Charges from +4 to −4 were calculated, in a supercell of 48 atoms whose images lie 10.8 Å apart. There, at one mean-value k-point, away from Γ, VASP relaxed 80 defect structures with PBEsol, and then, with r²SCAN+rVV10, the best at each charge that the defect held. A relaxation stops, often at its first step in the second functional, once it is predicted to gain under 4 meV more in the first or 8 meV in the second (16 after its first step), and that gain is counted. One that runs out of steps may have up to 50 meV left. The size correction (after Kumagai and Oba) uses a static permittivity of 7.8 to 8.1 by axis. Of the structures in PBEsol, 20 began from random distortions, at charges of +3, +2, +1, 0 and −1. Where PBEsol left other forms near the best there, the lowest few were relaxed in r²SCAN+rVV10 too. Last, nine in PBEsol began from the best structure of a nearby charge, which led to a lower state at a charge of −2. That stage, with its finds carried to nearby charges, lowered the first supercell's own state by 0.41 eV at 0 and 0.49 eV at −2.", "Only the nearest neighbours are listed, so longer bonds may be left out.", "Every value leaves out spin–orbit coupling, which in r²SCAN+rVV10 narrows the host's gap by 0.12 eV (5%). It is strong in the 5d shell of W, so any level or spin that involves that shell is less sure.", "The host was relaxed with its symmetry kept. On a coarser k-mesh that both codes took, VASP's gap with the supercell's PAW files differs from our DFT code's in HSE06 by −0.015 eV (−0.5%), and in DD-RSH-CAM by −0.023 eV (−0.6%).", "DD-RSH-CAM's share of exact exchange comes from the electronic permittivity in r²SCAN, and wasn't made self-consistent. Fitted to the screening in the random-phase approximation on r²SCAN's bands, its inverse range is 1.19 Å⁻¹.", "The search can still miss a lower structure. In 91 settled defects of a random sample, twelve further random starting structures at each charge that they held lowered the least energy at some Fermi level by over 0.1 eV in 11, in r²SCAN's first supercell. The median of those falls was 0.4 eV (17% of the gap), and the largest 1.9 eV. Counting unstable charges too, 27 of 424 states fell by over 0.1 eV. This record's values include no such further random structures.", "At a charge of 0 and −2, the search's last stage replaced its earlier state, for a gain of under 0.5 eV. That earlier state could still be the lower in a larger supercell or a hybrid.", "To scale any error here, 0.1 eV is 3.4% of this crystal's gap in HSE06. The tests and other runs of ours that the methods' notes cite mostly used earlier builds of the programs."], "on r²SCAN+rVV10": ["Aligned by the mean electrostatic potential, HSE06's valence-band top lies 0.35 eV below r²SCAN+rVV10's, and its conduction-band bottom 0.18 eV above r²SCAN+rVV10's, whose gap is 2.42 eV with the supercell's settings. Unless it is said below, a deep level stays put while those edges move, so its depth changes by that edge's shift.", "With r²SCAN+rVV10, VASP also relaxed the states that are stable or nearly so in a larger supercell, of 96 atoms whose images lie 14.2 Å apart, and corrected them likewise. That changed their energies by −0.03 eV at +3, +0.02 eV at +2, +0.01 eV at +1, +0.01 eV at 0 and −0.02 eV at −1. The results include those changes, while the structures and the relaxation that follows a capture are the first cell's. Any other charge takes the change of the nearest one that was repeated. Counting from the valence-band top, the first cell alone gave (+2/+1) at 1.43 eV; (+1/0) at 2.14 eV; (0/−1) at 2.73 eV.", "At a charge of +2, with two unpaired electrons and 92% of the atoms' spin on one W, it has 4 Se at 2.43 Å, where Zn had 4 Se at 2.46 Å. At a charge of +1, with three unpaired electrons and 94% of the atoms' spin on one W, it has 4 Se at 2.51 Å, where Zn had 4 Se at 2.46 Å. At a charge of 0, with four unpaired electrons and 92% of the atoms' spin on one W, it has 4 Se at 2.50 to 2.71 Å, where Zn had 4 Se at 2.46 Å, and lies 0.4 Å off the site. At a charge of −1, with five unpaired electrons and 91% of the atoms' spin on one W, it has 4 Se at 2.57 to 2.76 Å, where Zn had 4 Se at 2.46 Å, and lies 0.6 Å off the site.", "These energies put the crystal 29 meV per atom above its competing phases of other formulas, which is within the functional's error, so it is taken as level with them, which narrows the chemical potentials' range or fixes them.", "At a charge of +2 the defect can capture an electron from the conduction-band bottom, which frees 1.52 eV. The atoms then move, by 3.1 amu^½ Å in mass-weighted distance, and give 0.43 eV to phonons, so the emission peaks at 1.09 eV. Of that relaxation, 0.11 eV is the correction for the cell's size, mostly for the ions' polarisation beyond it. The motion and its forces are only those within the cell. By the forces that set off that motion, the phonons' mean energy is 27 meV, and so the Huang–Rhys factor is 16. That makes the band 0.25 eV wide at half its height in the cold, and 0.37 eV at 300 K. The two states' parabolas cross 0.69 eV up, which is the classical barrier to capture without light. Any error in HSE06's gap passes into these energies. Stiff modes rule the phonons' mean energy, so the Huang–Rhys factor is a lower bound. This isn't the light of a transition within W's own d or f shells, which wasn't calculated. In our tests of an earlier version of this method in GaN, emission peaks were 0.15 to 0.9 eV too low, or 4 to 26% of its gap.", "Where W has a partly filled d or f shell, its levels are less sure, since r²SCAN misplaces such a shell. The spin isn't settled, since in the first supercell, with one unpaired electron the charge of +1 lies only about 0.07 eV higher than with three.", "With the Fermi level at the valence-band top, the formation energy is 14.28 eV at a charge of −3 and 18.76 eV at −4. By these runs those charges are never stable, and in a larger cell the defect may not keep them.", "The size correction reaches 3.7 eV in the first supercell, so the energy at a charge of +4 and +3 is less sure. HSE06 often makes so wide a gap too narrow, by a few tenths of an eV or, in the widest, by over 2 eV, so levels may lie further from one edge or both than is given, and one just inside the true gap may be missed. The edges' error also passes into the formation energies of charged states, and of those with a shallow or localised carrier.", "The chemical potentials rest on energies at 0 K in r²SCAN+rVV10, by our DFT code, of the elements, the host and any competing phases, each relaxed within its symmetry and searched for lower magnetic states in small cells. Those phases were picked from lists of known and predicted crystals by earlier calculations and learned potentials' estimates, so one may have been missed. Unmeasured cells that seem to be only the host with a little of the guest weren't counted."], "on HSE06": ["Our DFT code then relaxed the perfect cell and twelve of the defect's structures in HSE06, on the same lattice but without dispersion forces. The perfect cell's atoms moved by up to 0.01 Å, which gained 0.00 eV, and the defect's structures were given the same moves beforehand. The valence-band top and the gap of 2.94 eV are HSE06's by our DFT code for the crystal's own cell, whose atoms were relaxed likewise, but on a k-mesh and with its symmetry kept. That hardly changed the gap.", "At each structure's end our DFT code searched for a lower electronic state, with the net spin free. The atoms were held in that search, so it can miss a state that is lower only once they have moved. At a charge of 0 the state that counts is that search's, with four unpaired electrons, and lies 0.47 eV below the state with two unpaired electrons from which the search began, which is part of its gain on relaxing.", "With r²SCAN+rVV10, VASP also relaxed the states that are stable or nearly so in a larger supercell, of 96 atoms whose images lie 14.2 Å apart, and corrected them likewise. That changed their energies by −0.03 eV at +3, +0.02 eV at +2, +0.01 eV at +1, +0.01 eV at 0 and −0.02 eV at −1. HSE06 wasn't run in that cell, and its energies at those charges are given the same changes. Any other charge takes the change of the nearest one that was repeated.", "As the Fermi level rises through the gap, the defect's charge goes from +2 to +1, then 0, then −1. (+2/+1) lies 1.32 eV above the valence-band top and 1.62 eV below the conduction-band bottom. (+1/0) lies 2.07 eV above the valence-band top and 0.87 eV below the conduction-band bottom. (0/−1) lies 2.79 eV above the valence-band top and 0.15 eV below the conduction-band bottom.", "Counting from the valence-band top, the study from r²SCAN+rVV10's energies, in the same gap, has (+2/+1) at 1.42 eV; (+1/0) at 2.14 eV; (0/−1) at 2.70 eV.", "At a charge of +2, with two unpaired electrons and 76% of the atoms' spin on one W, it has 4 Se at 2.43 Å, where Zn had 4 Se at 2.47 Å. At a charge of +1, with three unpaired electrons and 77% of the atoms' spin on one W, it has 4 Se at 2.50 Å, where Zn had 4 Se at 2.47 Å. At a charge of 0, with four unpaired electrons and 76% of the atoms' spin on one W, it has 4 Se at 2.55 Å, where Zn had 4 Se at 2.47 Å. At a charge of −1, with five unpaired electrons and 71% of the atoms' spin on one W, it has 4 Se at 2.53 to 2.72 Å, where Zn had 4 Se at 2.47 Å, and lies 0.6 Å off the site.", "The defect's own relaxation in HSE06 gained 0.02 eV at +4, 0.01 eV at +3, 0.00 eV at +2, 0.01 eV at +1, 0.49 eV at 0, 0.01 eV at −1, 0.02 eV at −2, 0.02 eV at −3 and 0.02 eV at −4.", "At a charge of +2 the defect can capture an electron from the conduction-band bottom, which frees 1.62 eV. The atoms then move, by 3.1 amu^½ Å in mass-weighted distance, and give 0.43 eV to phonons, so the emission peaks at 1.19 eV. Of that relaxation, 0.11 eV is the correction for the cell's size, mostly for the ions' polarisation beyond it. The motion and its forces are only those within the cell. By the forces that set off that motion, the phonons' mean energy is 27 meV, and so the Huang–Rhys factor is 16. That makes the band 0.26 eV wide at half its height in the cold, and 0.37 eV at 300 K. The two states' parabolas cross 0.82 eV up, which is the classical barrier to capture without light. Any error in HSE06's gap passes into these energies. Stiff modes rule the phonons' mean energy, so the Huang–Rhys factor is a lower bound. This isn't the light of a transition within W's own d or f shells, which wasn't calculated. This hybrid's light, as it's calculated here, wasn't checked against measurement.", "Where W has a partly filled d or f shell, its levels are less sure, since its starting structures and spins come from semilocal functionals, and a hybrid too can misplace such a shell.", "HSE06 often makes so wide a gap too narrow, by a few tenths of an eV or, in the widest, by over 2 eV, so levels may lie further from one edge or both than is given, and one just inside the true gap may be missed."], "on DD-RSH-CAM": ["Our DFT code then relaxed the perfect cell and 13 of the defect's structures in DD-RSH-CAM, on the same lattice but without dispersion forces. The perfect cell's atoms moved by up to 0.02 Å, which gained 0.04 eV, and the defect's structures were given the same moves beforehand. The valence-band top and the gap of 3.75 eV are DD-RSH-CAM's by our DFT code for the crystal's own cell, whose atoms were relaxed likewise, but on a k-mesh and with its symmetry kept. That widened the gap by 0.01 eV. DD-RSH-CAM's share of exact exchange falls from 100% at short range to 19% at long range, which is the inverse of the crystal's electronic permittivity, and is half way between at 0.4 Å.", "At each structure's end our DFT code searched for a lower electronic state, with the net spin free. The atoms were held in that search, so it can miss a state that is lower only once they have moved. For the states that count it found none more than 0.03 eV lower.", "At a charge of 0 the defect was also relaxed from the structure and spin that it has in HSE06, which gave the state that counts, whose gain on relaxing is from there.", "With r²SCAN+rVV10, VASP also relaxed the states that are stable or nearly so in a larger supercell, of 96 atoms whose images lie 14.2 Å apart, and corrected them likewise. That changed their energies by −0.03 eV at +3, +0.02 eV at +2, +0.01 eV at +1, +0.01 eV at 0 and −0.02 eV at −1. DD-RSH-CAM wasn't run in that cell, and its energies at those charges are given the same changes. Any other charge takes the change of the nearest one that was repeated.", "As the Fermi level rises through the gap, the defect's charge goes from +2 to +1, then 0, then −1. (+2/+1) lies 1.60 eV above the valence-band top and 2.15 eV below the conduction-band bottom. (+1/0) lies 2.43 eV above the valence-band top and 1.32 eV below the conduction-band bottom. (0/−1) lies 3.25 eV above the valence-band top and 0.50 eV below the conduction-band bottom.", "Counting from the valence-band top, the study from r²SCAN+rVV10's energies, in HSE06's gap of 2.9 eV, has (+2/+1) at 1.42 eV; (+1/0) at 2.14 eV; (0/−1) at 2.70 eV. That puts (+2/+1) 1.52 eV, (+1/0) 0.80 eV and (0/−1) 0.24 eV below HSE06's conduction-band bottom.", "At a charge of +2, with two unpaired electrons and 79% of the atoms' spin on one W, it has 4 Se at 2.42 Å, where Zn had 4 Se at 2.47 Å. At a charge of +1, with three unpaired electrons and 79% of the atoms' spin on one W, it has 4 Se at 2.50 Å, where Zn had 4 Se at 2.47 Å. At a charge of 0, with four unpaired electrons and 78% of the atoms' spin on one W, it has 4 Se at 2.56 Å, where Zn had 4 Se at 2.47 Å. At a charge of −1, with five unpaired electrons and 74% of the atoms' spin on one W, it has 4 Se at 2.55 to 2.74 Å, where Zn had 4 Se at 2.47 Å, and lies 0.6 Å off the site.", "The defect's own relaxation in DD-RSH-CAM gained 0.02 eV at +4, 0.02 eV at +3, 0.01 eV at +2, 0.02 eV at +1, 0.00 eV at 0, 0.01 eV at −1, 0.04 eV at −2, 0.04 eV at −3 and 0.04 eV at −4.", "At a charge of +2 the defect can capture an electron from the conduction-band bottom, which frees 2.15 eV. The atoms then move, by 3.9 amu^½ Å in mass-weighted distance, and give 0.51 eV to phonons, so the emission peaks at 1.64 eV. Of that relaxation, 0.11 eV is the correction for the cell's size, mostly for the ions' polarisation beyond it. The motion and its forces are only those within the cell. By the forces that set off that motion, the phonons' mean energy is 28 meV, and so the Huang–Rhys factor is 18. That makes the band 0.28 eV wide at half its height in the cold, and 0.40 eV at 300 K. The two states' parabolas cross 1.3 eV up, which is the classical barrier to capture without light. Any error in DD-RSH-CAM's gap passes into these energies. Stiff modes rule the phonons' mean energy, so the Huang–Rhys factor is a lower bound. This isn't the light of a transition within W's own d or f shells, which wasn't calculated. This hybrid's light, as it's calculated here, wasn't checked against measurement.", "Where W has a partly filled d or f shell, its levels are less sure, since its starting structures and spins come from semilocal functionals, and a hybrid too can misplace such a shell."]}, "run_times": ["HSE06 single point, with a search for lower states, in our DFT code, 2 runs (48 atoms): 198 to 397 s each on 8 vCPUs (AMD EPYC, Intel Xeon).", "HSE06 relaxation, with a search for lower states, in our DFT code, 14 runs (48 atoms): 113 to 1,955 s each on 8 vCPUs (AMD EPYC, Intel Xeon).", "HSE06 band edges of the host in our DFT code, 2 runs (4 atoms): 7 to 9 s each on 16 vCPUs (AMD EPYC).", "HSE06 relaxation of the host's own cell in our DFT code (4 atoms): 27 s on 8 vCPUs (Intel Xeon).", "DD-RSH-CAM single point, with a search for lower states, in our DFT code, 2 runs (48 atoms): 247 to 1,032 s each on 8 vCPUs (AMD EPYC).", "DD-RSH-CAM relaxation, with a search for lower states, in our DFT code, 15 runs (48 atoms): 201 to 5,668 s each on 8 vCPUs (AMD EPYC, Intel Xeon).", "DD-RSH-CAM band edges of the host in our DFT code, 2 runs (4 atoms): 10 to 18 s each on 16 vCPUs (AMD EPYC).", "DD-RSH-CAM relaxation of the host's own cell in our DFT code (4 atoms): 16 s on 8 vCPUs (Intel Xeon).", "HSE06 single point of a reference in our DFT code, 2 runs (1 to 2 atoms): 14 to 24 s each on 8 vCPUs (AMD EPYC).", "r²SCAN+rVV10 single point, with a search for lower states, in our DFT code, 5 runs (48 atoms): 41 to 96 s each on 8 vCPUs (AMD EPYC).", "r²SCAN+rVV10 single point of a reference in our DFT code, 2 runs (1 to 2 atoms): 3 to 4 s each on 8 vCPUs (AMD EPYC)."]}